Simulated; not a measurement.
{"formula": "Y8SbAs3Te4", "space_group": "R-3m", "property": "optical response and colour of a metal", "method": {"name": "r²SCAN+rVV10", "program": "dft", "known_error": "In our tests on 21 metals, its reflectance near 633 nm missed the measured one by 4 percentage points in the median, but by 19 to 28 in copper, TiN and AuAl₂, and in an earlier test by 38 in VN."}, "notes": ["The spectrum is that of independent particles, without local fields or spin–orbit coupling. The free electrons' damping isn't calculated, but taken as 0.1 eV. The transitions between bands are smeared by 0.1 eV, and their lifetimes, which would smooth peaks and dips, are left out.", "A reflectance is a flat surface's at normal incidence, and the colour is that of its mirror reflection in daylight. They and ε are means over polarisations. The film is free-standing and has that mean ε, and the sunlight is AM1.5G. The sphere is far smaller than the wavelength, and a value for a range is a mean over photon energy.", "The lowest plasmon is taken as the first energy at which ε₁ rises through zero with an ε₂ under 2, or under 5 if that zero is sharp. The strongest peak of energy loss can lie far higher."], "structure": {"cell": {"a": 8.46, "c": 21.181}, "sites": [["Y", "6c", 0, 0, 0.2609], ["Y", "18h", 0.1609, 0.8391, 0.5922], ["Sb", "3a", 0, 0, 0], ["As", "9e", 0.5, 0, 0], ["Te", "3b", 0, 0, 0.5], ["Te", "9d", 0.5, 0, 0.5]], "relaxed_in": "r²SCAN+rVV10", "starting_structure": "a calculated one from the Alexandria database"}, "values": {"unscreened_plasma_energy_of_free_electrons_eV": 3.56, "least_unscreened_plasma_energy_over_polarisations_eV": 2.89, "polarisation_of_plasmon_and_onset": "across c", "lowest_plasmon_eV": 1.49, "interband_onset_eV": null, "width_of_clear_window_above_plasmon_eV": 0.0, "reflectance_percent": {"450 nm": 31, "550 nm": 26, "633 nm": 24, "650 nm": 23}, "permittivity_at_633_nm": {"ε1": 6.1, "ε2": 4.4}, "interband_ε2": {"0.5 eV": 11, "0.75 eV": 4.3, "1 eV": 5.5, "1.25 eV": 5.8, "1.5 eV": 3.3, "2 eV": 4.4, "3 eV": 7.4, "5 eV": 10}, "colour_CIELAB": {"L*": 58, "a*": 0, "b*": -7, "C*": 7}, "sunlight_absorbed_by_an_opaque_piece_percent": 61, "daylight_through_a_10_nm_film_percent": 58, "width_of_hyperbolic_range_eV": 0.1, "absorption_of_a_small_sphere_in_water_um2_per_um3": {"400 to 700 nm": 10, "700 to 1350 nm": 16}, "mean_interband_ε2_from_800_to_2500_nm": 5.3}, "ground_state": {"method": "r²SCAN+rVV10", "program": "dft", "energy_above_hull_meV_per_atom": 19, "magnetic_order": "none"}, "notes_on_the_results": {"notes": ["The free electrons' plasma energy is 3.56 eV (3.8 across c and 2.9 along c). The plasmon is given for light polarised across c, where the crystal conducts best. With the transitions between bands, the lowest plasmon lies at 1.49 eV, where that polarisation's ε₁ rises through zero and ε₂, with the free electrons' part, is 2.3. With such a loss a zero counts only if its width is under a fifth of its energy, and this one's width is 0.27 eV, which depends on the assumed damping. By axis, the lowest plasmons are: 1.49 eV across c and 0.83 eV along c.", "Up to 8 eV, the mean ε₂ of the transitions between bands has local peaks of 7.5 at 1.1 eV and 11 at 4.6 eV. For light polarised across c, the ε₂ of the transitions between bands is already over 1 at 0.3 eV, the lowest energy that is looked at, so no onset is given. It is over 1 at the plasmon, so no clear window, in which it would stay under 1, opens there.", "At 633 nm, depending on the polarisation, it reflects 22% across c and 28% along c, a contrast of 6 points.", "Between 0.5 and 5 eV, a small sphere of it in water absorbs with its most prominent peak at 1.35 eV, where its cross-section for each volume is 34 μm² per μm³ and ε is −2.6 + 3.0i for the polarisation that absorbs most. The sphere's plasmon needs ε₁ near −3.5 and a small ε₂.", "From 0.89 eV to 0.99 eV the crystal is hyperbolic: ε₁ is negative for one polarisation and positive for another, and in both larger in size than ε₂. The loss matters least at 0.92 eV, where ε is −14 + 5.6i across c and 6.3 + 4.8i along c. Its lower end is set by the positive ε₁, and just beyond it ε is 3.6 + 3.6i along c. Its upper end is set by the positive ε₁, and just beyond it ε is 9.5 + 9.8i along c."]}, "run_times": {"this_property": ["r²SCAN+rVV10 single point with independent-particle optics (16 atoms, 5×5×5 k-mesh, 267 bands, k·p interpolation between the k-points): 2.0 min on 16 vCPUs (Intel Xeon)."]}}